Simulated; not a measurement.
{"formula": "BiCo2BP2O10", "space_group": "P2_1/m", "property": "Bader charges", "method": {"name": "r²SCAN+U (U = 2.3 eV on Co), with Bader's analysis of the density", "program": "our DFT code", "known_error": "In our tests on over 100 crystals, our DFT code's and VASP's mean charges of an element differed by 0.01 e in the median, and by about 0.3 e at most, in perchlorates, where our DFT code's match a calculation with all the electrons."}, "notes": ["Sites are numbered by element in the order of the structure's list, and are given only where an element's atoms differ by 0.05 e or more.", "A Bader charge is not an oxidation state: in a salt it's usually smaller, and in an alloy it also counts how the atoms share the space.", "Our own script averages the atoms' charges, and gives any maximum of the density on a bond between two like atoms of a non-metal or metalloid to those atoms.", "The values leave out spin–orbit coupling.", "The remaining notes are on the crystal's structure and ground state.", "In our tests on oxides, the gap in r²SCAN with a U missed measured ones by 0.5 eV on average, and was about as often too wide as too narrow.", "With spin–orbit coupling a gap in r²SCAN+U is usually too narrow, so it needn't be nearer the real one than the gap without.", "r²SCAN+U can choose the wrong magnetic order, or give one to a crystal that really has none."], "caution": "The crystal's structure or ground state is in some doubt; see the notes after the results.", "values": {"mean_charges_e": {"Bi": 2.06, "Co": 1.48, "B": 2.44, "P": 3.89, "O": -1.52}, "charges_of_unlike_sites_e": {"O1": -1.4, "O2": -1.46, "O3": -1.53, "O4": -1.52, "O5": -1.53, "O6": -1.62}, "mean_basin_volumes_Å3": {"Bi": 19.3, "Co": 9.6, "B": 1.2, "P": 2.7, "O": 13.0}}, "structure": {"cell": {"a": 5.062, "b": 11.292, "c": 6.443, "beta": 108.2}, "sites": [["Bi", "2e", 0.2479, 0.25, 0.0612], ["Co", "4f", 0.1451, 0.605, 0.6601], ["B", "2e", 0.4328, 0.25, 0.5145], ["P", "4f", 0.2989, 0.5639, 0.2139], ["O", "2e", 0.1439, 0.25, 0.3596], ["O", "2e", 0.6218, 0.25, 0.3859], ["O", "4f", 0.0955, 0.5466, 0.3458], ["O", "4f", 0.145, 0.6245, 0.9953], ["O", "4f", 0.4323, 0.0524, 0.1788], ["O", "4f", 0.457, 0.1442, 0.6554]], "relaxed_in": "r²SCAN+U (U = 2.3 eV on Co)", "starting_structure": "a measured one from the Crystallography Open Database"}, "ground_state": {"method": "r²SCAN+U", "program": "our DFT code", "energy_above_hull_meV_per_atom": 0, "magnetic_order": "antiferromagnetic"}, "notes_on_the_results": {"notes": ["The remaining notes are on the crystal's structure and ground state.", "The ground state's band edges weren't searched for again with spin–orbit coupling, so its gap with that may be too wide."]}, "run_times": {"this_property": ["Our DFT code, r²SCAN+U single point with Bader charges (64 atoms, 60 k-points, spin-polarised): 3.2 min on 16 vCPUs (Intel Xeon)."]}}